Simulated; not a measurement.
{"material": "amorphous Fe₆₁B₂₄Zr₁₅", "nominal_atomic_percent": {"B": 24.0, "Fe": 61.0, "Zr": 15.0}, "how_its_cells_were_made": "The learned potential PET-OMat-S 1.0 cooled 4 melts of about 100 atoms (starting temperature 2800 to 3200 K) at 76 to 89 K/ps, with its pressure corrected to DFT's, to 45% of their starting temperature, and then to 300 K in a few ps. VASP, in r²SCAN at one k-point, with collinear spin from a ferromagnetic start, then relaxed each glass's atoms and volume at 0 K. So fast a quench leaves more disorder than a real glass has, and the composition may really crystallise or unmix.", "cell": "Number 2 of 4. One cell's values scatter about the glass's.", "atoms_in_the_cell": {"B": 24, "Fe": 61, "Zr": 15}, "structure": {"method": "A learned potential's quench, relaxed in r²SCAN by VASP.", "cubic_cell_side_angstrom": 10.582, "positions_angstrom": {"B": [[2.2, 8.4, 7.28], [2.68, 4.97, 3.78], [5.3, 5.94, 0.42], [3.54, 0.5, 0.77], [1.76, 3.33, 6.72], [4.48, 8.43, 5.13], [4.38, 1.2, 4.49], [7.02, 5.59, 5.21], [0.98, 0.05, 5.41], [3.7, 0.97, 7.73], [7.38, 5.72, 8.65], [4.0, 10.17, 4.87], [8.22, 4.42, 5.38], [8.36, 4.12, 0.77], [9.47, 3.78, 2.07], [5.48, 3.4, 2.69], [5.44, 8.94, 8.45], [0.2, 7.0, 2.94], [3.72, 9.65, 1.68], [6.17, 9.73, 7.04], [2.28, 4.01, 2.37], [10.27, 7.21, 9.89], [0.23, 1.21, 8.53], [4.42, 5.37, 7.09]], "Fe": [[0.28, 1.75, 6.47], [7.59, 9.43, 8.61], [8.2, 9.1, 4.5], [2.67, 4.92, 5.78], [2.21, 8.99, 5.26], [5.4, 4.94, 8.98], [6.29, 7.38, 1.74], [1.4, 6.7, 4.64], [2.19, 9.31, 0.44], [8.62, 2.81, 6.63], [1.53, 3.03, 4.53], [2.07, 8.37, 2.72], [7.14, 1.39, 10.39], [4.15, 3.18, 6.8], [7.88, 2.34, 2.13], [1.46, 6.21, 10.27], [8.42, 7.81, 0.13], [0.02, 9.0, 3.81], [0.13, 8.15, 1.2], [6.01, 3.76, 0.75], [3.75, 6.89, 3.9], [4.4, 5.11, 2.33], [0.37, 4.83, 3.26], [8.78, 5.16, 7.29], [7.36, 5.73, 0.2], [5.16, 0.94, 6.3], [9.3, 3.32, 4.06], [6.05, 9.81, 4.96], [8.7, 1.24, 8.38], [8.85, 7.38, 8.34], [1.97, 6.09, 2.02], [3.83, 3.05, 3.86], [6.3, 7.35, 9.6], [6.48, 4.51, 6.9], [4.83, 8.92, 3.11], [3.44, 7.05, 6.32], [3.56, 4.9, 0.16], [6.43, 2.38, 7.75], [5.74, 0.41, 8.57], [6.42, 7.36, 4.15], [0.62, 2.54, 2.25], [0.22, 0.01, 1.73], [4.06, 9.44, 6.95], [2.79, 4.53, 8.4], [3.43, 10.18, 9.26], [9.48, 5.24, 9.58], [1.27, 8.36, 9.07], [2.68, 1.23, 5.89], [7.66, 0.4, 6.45], [3.87, 7.41, 1.26], [10.56, 4.32, 5.83], [3.45, 2.61, 1.53], [1.69, 1.17, 0.04], [10.56, 3.46, 8.23], [9.95, 5.71, 1.25], [7.71, 3.62, 9.24], [8.68, 7.44, 2.49], [4.99, 5.09, 4.92], [2.1, 2.13, 8.33], [1.55, 3.73, 0.11], [1.65, 10.37, 7.67]], "Zr": [[6.3, 7.3, 6.84], [6.56, 2.56, 4.82], [9.91, 9.37, 6.68], [9.78, 2.33, 0.02], [9.23, 6.68, 5.03], [4.39, 2.36, 9.73], [0.77, 6.3, 7.54], [8.24, 9.98, 1.92], [3.7, 7.23, 8.98], [7.42, 5.0, 2.92], [2.36, 0.5, 3.15], [5.65, 9.54, 0.2], [9.59, 0.9, 4.19], [10.01, 9.87, 9.81], [5.45, 1.01, 2.3]]}}, "density": {"method": "The volume that VASP's r²SCAN gave after the learned potential's quench.", "known_error": "Against 31 measured amorphous metals it was 3% high on average, and its root-mean-square error in a change was 9%.", "g_per_cm3": 7.06}}